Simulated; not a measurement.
{"formula": "MgIn2S4", "space_group": "Imma", "property": "the gap in a hybrid made for molecules, with unscreened exchange at long range", "method": {"name": "a long-range corrected hybrid, starting from the crystal as relaxed in r²SCAN", "program": "dft", "settings": {"hybrid": "CAM-B3LYP"}, "run_in": "CAM-B3LYP", "as_run": ["The DFT code calculated the crystal as relaxed in r²SCAN, with no atom moved, in CAM-B3LYP, which has 19% exact exchange at short range and 65% at long range, with parameters fitted to molecules."], "in_general": "CAM-B3LYP (Yanai et al., 2004) and LC-ωPBE (Vydrov and Scuseria, 2006) lack a crystal's screening. Spin–orbit coupling and zero-point motion are left out. Allowing for those, in our tests CAM-B3LYP's gaps were 1 to 3 eV too wide in semiconductors and main-group oxides, and LC-ωPBE's 4 to 5, reaching 5 and 7 with partly filled d shells. CAM-B3LYP was within about 1 eV in alkali halides and alkaline-earth fluorides. The DFT code gives the levels and the moments. Our own scripts find the band edges, taking levels between the k-mesh's points from a like hybrid of shorter range.", "caveats": ["The real crystal is a cubic spinel that is mostly inverse, with Mg and In mixed on the octahedral sites. This is an ordered model of the wholly inverse one, in Imma, whose a and b axes lie at 45° to the cube's."]}, "notes": ["The DFT code calculated the crystal as relaxed in r²SCAN, with no atom moved, in CAM-B3LYP, which has 19% exact exchange at short range and 65% at long range, with parameters fitted to molecules."], "structure": {"cell": {"a": 7.662, "b": 7.579, "c": 10.729}, "sites": [["Mg", "4a", 0, 0, 0], ["In", "4c", 0.25, 0.25, 0.25], ["In", "4e", 0, 0.25, 0.6152], ["S", "8h", 0, 0.0121, 0.2417], ["S", "8i", 0.2283, 0.25, 0.0083]], "relaxed_in": "r²SCAN", "starting_structure": "a guess, made by putting its elements into the structure of NiFe2O4 from the Materials Project"}, "values": {"band_gap_by_CAM-B3LYP_in_eV": 4.55}, "notes_on_the_results": {"notes": ["Band gap (CAM-B3LYP): 4.55 eV, indirect, from a point near k = (0, 0.48, 0) to Γ. The least direct gap is 4.58 eV, at Γ. r²SCAN's own gap is 1.52 eV, and direct. Here k is in the reciprocal axes of the conventional cell."]}, "run_times": {"this_calculation": ["CAM-B3LYP single point (14 atoms, 3×3×3 k-mesh): 47 s on 16 vCPUs (Intel Xeon).", "The DFT code, double-range-separated hybrid single point with band energies (14 atoms, 3×3×3 k-mesh, bands at 8 k-points): 1.8 min on 16 vCPUs (AMD EPYC).", "Together these used 41 vCPU-minutes."]}}